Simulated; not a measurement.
{"formula": "Y2PdAu", "space_group": "Amm2", "property": "relaxed structure and formation energy", "method": {"name": "r²SCAN", "program": "our DFT code", "known_error": "On alloys and other crystals with few anions or none in our tests, it missed measured formation enthalpies by 0.05 eV per atom and volumes by 1.5% on average. Its competing phases and elements may have used any of our builds. Put on one zero, their energies agreed within 0.13 meV per atom in nine of ten, but about one magnetic run in fifty ended in another state."}, "notes": ["The values with spin–orbit coupling rest on a further run, with no atom moved. All the others leave it out. In our tests on six compounds, our DFT code and VASP differed by 0.01 eV per atom on average in the coupling's effect on the formation energy.", "The hull is built from a list of measured and predicted phases of these elements, in the same method. Most of those were relaxed by a learned potential and then loosely by DFT, which in a few left the potential's cell as it was.", "In our tests the cohesive energies of 22 transition metals missed by 0.4 eV per atom on average, and a compound carries its elements' errors in proportion.", "The states at the Fermi level are averaged over about 0.1 eV.", "A label such as Y1 counts that element's sites, in the structure's order.", "The formation energy is relative to hcp Y (ferromagnetic in r²SCAN, unlike the real metal; the moments lower that metal by about 40 meV per Y atom), fcc Pd (ferromagnetic in r²SCAN, unlike the real metal; the moments lower that metal by about 10 meV per Pd atom) and fcc Au."], "caution": "Some of these results are doubtful; see the notes after them.", "values": {"formation_energy_eV_per_atom": -0.943, "energy_above_hull_meV_per_atom": 0, "cohesive_energy_eV_per_atom": 4.88, "band_gap_eV": 0.0, "states_at_fermi_level_per_eV_per_atom": 0.56, "unenhanced_sommerfeld_coefficient_mJ_per_K2_per_mol_of_atoms": 1.32, "density_g_per_cm3": 8.64, "volume_Å3_per_atom": 23.11, "magnetic_order": "none", "formation_energy_with_spin_orbit_eV_per_atom": -0.963, "band_gap_with_spin_orbit_eV": 0.0, "states_at_fermi_level_with_spin_orbit_per_eV_per_atom": 0.56, "dimensions_of_bonding": 3, "is_polar": true, "nearest_neighbours_Å": {"Y–Pd": 2.92, "Pd–Au": 2.94, "Y–Au": 2.95}, "neighbours": {"Y1": "3 Pd (1 at 2.92 and 2 at 3.04 Å) and 4 Au at 3.04 Å", "Y2": "3 Au (1 at 2.95 and 2 at 3.01 Å) and 4 Pd at 3.03 Å", "Pd": "7 Y (1 at 2.92, 4 at 3.03 and 2 at 3.04 Å) and 2 Au at 2.94 Å", "Au": "2 Pd at 2.94 Å and 7 Y (1 at 2.95, 2 at 3.01 and 4 at 3.04 Å)"}, "shortest_distances_of_other_pairs_Å": {"Y–Y": 3.73, "Pd–Pd": 3.77, "Au–Au": 3.77}, "lowest_mixture_of_other_formulas": [{"formula": "Y3Pd2Au", "space_group": "P2_1/m", "share_of_atoms": 0.6, "formation_energy_eV_per_atom": -0.936, "structure_is_by_analogy": true}, {"formula": "Y4PdAu3", "space_group": "Pmm2", "share_of_atoms": 0.4, "formation_energy_eV_per_atom": -0.951, "structure_is_from": "Alexandria"}], "energy_above_that_mixture_meV_per_atom": -1}, "structure": {"cell": {"a": 4.624, "b": 3.767, "c": 10.613}, "sites": [["Y", "2a", 0, 0, 0], ["Y", "2b", 0.5, 0, 0.2756], ["Pd", "2a", 0, 0, 0.7244], ["Au", "2b", 0.5, 0, 0.554]], "relaxed_in": "r²SCAN", "before_relaxation": {"source": "a calculated one from the Open Quantum Materials Database", "space_group": "Amm2", "cell": {"a": 4.276, "b": 3.951, "c": 11.068}, "sites": [["Y", "2a", 0, 0, 0], ["Y", "2b", 0.5, 0, 0.2822], ["Pd", "2a", 0, 0, 0.7342], ["Au", "2b", 0.5, 0, 0.5575]]}}, "notes_on_the_results": {"notes": ["DFT reaches this structure both by itself and after a learned potential has taken the relaxation's first steps. No distortion of lower symmetry was looked for, except any that an order of spins or orbitals brings, so the crystal may be unstable against one.", "Another structure of this formula, one from Alexandria in space group P2_1/m, lies 1 meV per atom above the crystal, which counts as a tie, and has nearly the same volume.", "No lower state came from starting with parallel or opposed spins."]}, "run_times": {"relaxation_and_ground_state": ["The learned potential PET-MAD, first guess at the structure, which DFT may not use (4 atoms): 7 s on 4 vCPUs (AMD EPYC).", "Our DFT code, r²SCAN single point, 12 runs: from 8 s (4 atoms, 120 k-points, spin-polarised) to 38 s (8 atoms, 192 k-points, spin-polarised, light settings) on 4 vCPUs, summing to 3.8 min.", "Our DFT code, r²SCAN relaxation, 3 runs (4 atoms): from 8 s (160 k-points, 2 steps) to 22 s (420 k-points, 7 steps) on 4 vCPUs, summing to 45 s.", "Our DFT code, r²SCAN relaxation (4 atoms, 2,352 k-points, 6 steps): 25 s on 16 vCPUs (AMD EPYC).", "Our DFT code, r²SCAN single point with band energies (4 atoms, 480 k-points, bands at 396 k-points): 21 s on 4 vCPUs (AMD EPYC).", "Our DFT code, r²SCAN single point with density of states (4 atoms, 1,944 k-points): 16 s on 16 vCPUs (AMD EPYC).", "Our DFT code, r²SCAN+SOC single point with density of states (4 atoms, 1,944 k-points): 34 s on 16 vCPUs (AMD EPYC).", "Together these used 40 vCPU-minutes."]}}